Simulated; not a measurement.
{"formula": "Ba2VN3", "space_group": "Cmce", "property": "point defect", "of": {"defect": "K on Ba's site", "site": ["Ba", "8f", 0, 0.0558, 0.1456]}, "method": {"name": "DD-RSH-CAM supercell at one k-point, with the atoms held where r²SCAN left them after a search in PBEsol, and corrected for its size", "program": "VASP 6.6.1, with our DFT code for the band gap and the permittivities, and pydefect 0.10.1 for the correction", "known_error": "Four deep acceptors' levels were 0.4 to 1.2 eV deeper than measured."}, "notes": ["Charges from +1 to −1 were calculated, in a supercell of 72 atoms whose images lie 10.6 Å apart. There, at one mean-value k-point, away from Γ, VASP relaxed eleven defect structures with PBEsol, and then, with r²SCAN, the best at each charge that the defect held. A relaxation stops, often at its first step in the second functional, once it is predicted to gain under 4 meV more in the first or 8 meV in the second, and that gain is counted. One that runs out of steps may have up to 50 meV left. The size correction (after Kumagai and Oba) uses a static permittivity of 18 to 26 by axis. Of two sites it is on the one that is lowest at a charge of −1, by 0.48 eV in PBEsol. Its other charges were started only there, and on another site its levels may differ.", "VASP then ran DD-RSH-CAM on three of the defect's structures and on the perfect cell, with the atoms held. Those are the states that were stable in r²SCAN or might become so, and the hybrid hasn't tested any other charge. The valence-band top is the perfect cell's highest level, moved by r²SCAN's step from its k-point to the true top, and the gap of 2.8 eV is DD-RSH-CAM's by our DFT code. DD-RSH-CAM's share of exact exchange falls from 100% at short range to 16% at long range, which is the inverse of the crystal's electronic permittivity, and is half way between at 0.4 Å. Where a band edge is made of d levels whose shell isn't full, DD-RSH-CAM's gap can be far too wide: by 1 to 3 eV in the monoxides from MnO to NiO (Liu et al., 2020, J. Phys.: Condens. Matter 32, 015502). In our tests it is 0.7 eV too wide in TiO₂, whose shell is empty, and in LiCoO₂, whose cobalt has no moment, it is 6.5 eV where HSE06 gives 4.2.", "Only the nearest neighbours are listed, so longer bonds may be left out.", "The remaining notes are on the crystal's structure and ground state.", "The gap in r²SCAN is typically 20 to 30% too narrow, by our tests."], "caution": "Some of these results are doubtful; see the notes after them.", "structure": {"cell": {"a": 5.885, "b": 11.576, "c": 12.998}, "sites": [["Ba", "8f", 0, 0.0558, 0.1456], ["Ba", "8f", 0, 0.1411, 0.5775], ["V", "8f", 0, 0.245, 0.3321], ["N", "8e", 0.25, 0.277, 0.25], ["N", "8f", 0, 0.0961, 0.3658], ["N", "8f", 0, 0.1665, 0.9426]], "relaxed_in": "r²SCAN", "starting_structure": "a calculated one from the Materials Project"}, "values": {"host_band_gap_eV": 2.85, "stable_charges": [0, -1], "further_charges_may_be_stable": true, "transition_levels": [{"charges": "0/-1", "above_valence_band_eV": 0.56, "below_conduction_band_eV": 2.28}]}, "ground_state": {"method": "r²SCAN", "program": "our DFT code", "energy_above_hull_meV_per_atom": 0, "magnetic_order": "none"}, "notes_on_the_results": {"notes": ["As the Fermi level rises through the gap, the defect's charge goes from 0 to −1. (0/−1) lies 0.56 eV above the valence-band top and 2.28 eV below the conduction-band bottom. No positive state was found to be stable in the gap (but no starting structure put a second hole into the first one's distortion).", "Counting from the valence-band top, the study from r²SCAN's energies, in HSE06's gap of 2.4 eV, has (0/−1) at 0.24 eV. That puts (0/−1) 2.17 eV below HSE06's conduction-band bottom. That study's energy at a charge of 0 isn't plain r²SCAN's, whose self-interaction tends to spread a carrier. The trapped hole's energy is taken from its orbital, as calculated in the same structure without that carrier.", "At a charge of −1, it has 7 N at 2.89 to 3.25 Å and 1 V at 3.24 Å, where Ba had 7 N at 2.82 to 3.25 Å and 1 V at 3.27 Å. At a charge of 0, with one unpaired electron and 74% of the atoms' spin on two N and one V, it has 7 N at 2.88 to 3.21 Å and 1 V at 3.24 Å, where Ba had 7 N at 2.82 to 3.25 Å and 1 V at 3.27 Å.", "At a charge of 0, DD-RSH-CAM leaves a force of 1.0 eV/Å, net of any in the perfect cell, on an atom, so that state might gain up to some tenths of an eV by relaxing.", "The remaining notes are on the crystal's structure and ground state.", "Learned potentials relaxed some other structures of this formula and put them higher, and DFT didn't calculate them, so one may still be lower."]}, "run_times": {"this_property": ["Our DFT code, r²SCAN DFPT permittivity and Born charges with their ground state (24 atoms, 48 k-points, further k-points of its own for the field's response): 66 s on 16 vCPUs (AMD EPYC).", "Our DFT code, RPA@r²SCAN dielectric matrix at one q-point with its ground state (24 atoms, 3 k-points, 1,847 empty bands, 150 eV screening cutoff): 92 s on 16 vCPUs (AMD EPYC).", "Our DFT code, DD-RSH-CAM single point (24 atoms, 24 k-points): 3.7 min on 16 vCPUs (AMD EPYC).", "Our DFT code, DD-RSH-CAM's screened stand-in single point with band energies (24 atoms, 24 k-points, bands at 1 k-point): 4.0 min on 16 vCPUs (AMD EPYC).", "Our DFT code, r²SCAN single point (24 atoms, 24 k-points): 13 s on 4 vCPUs (AMD EPYC).", "Our DFT code, HSE06 single point with band energies (24 atoms, 24 k-points, bands at 1 k-point): 3.1 min on 16 vCPUs (AMD EPYC).", "Our DFT code, r²SCAN single point with band energies (24 atoms, 75 k-points, bands at 4 k-points): 8 s on 16 vCPUs (AMD EPYC).", "Our DFT code, r²SCAN DFPT Γ-point phonons, permittivity and Born charges with their ground state (24 atoms, 48 k-points, further k-points of its own for the field's response): 1.9 min on 16 vCPUs (AMD EPYC).", "pydefect, finite-size charge corrections, 20 runs: 2 to 4 s each on 4 vCPUs, summing to 49 s.", "Its runs, timed or not, include those on the perfect crystal, and the semilocal search for the defect's structures."]}}